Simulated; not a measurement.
{"material": "amorphous Hf₂Pr₂O₇ on GaN", "family": "amorphous insulators on GaN and silicon carbide", "design": {"channel": "GaN", "host": "Pr", "guest": "Hf", "share": 0.5, "nitrogen": 0}, "what": "one cell of amorphous Hf₂Pr₂O₇", "formula": "Hf18Pr18O63", "method": "Quenched from the melt with the learned potential PET-MAD, which also gave the vibrations, and relaxed with its cell in r²SCAN (our DFT code). The gap with vibrations is from one snapshot, so its difference from the gap at rest is noisy. A gap is at Γ. It passes over one filled level for every 20 anions, and up to as many empty ones that are spread over fewer than ten atoms. The optical permittivity is from r²SCAN in VASP.", "check_against_measurements": {"summary": "Barriers for holes were compared with 18 photoemission values from three groups, mostly of simple oxides on GaN. A change of insulator within one group's values was 0.63 eV off, against 1.03 eV for predicting no change, but among the metal oxides alone it was hardly better than predicting no change. Barriers for electrons failed the same check (1.6 eV off, no better than no change), and oxynitrides, the interface's own dipole and the other properties are unchecked.", "properties": {"barrier for holes": {"bar": "missed, with an error in a change of 0.63 eV, where 0.5 was allowed and predicting no change gives 1.03", "least_change_taken_as_resolved": "0.65 eV"}}, "failed": {"barrier for electrons": "an error in a change of 1.63 eV, against a bar of 0.50 and 1.60 for predicting no change"}}, "known_limit": "Against 12 measured cases on GaN and SiC, ten of this method's conduction edges were within about 0.8 eV, as often high as low. MgO's was about 3 eV too low, and that of an oxide of Al and Ti 1.5 eV too high. So a change in the barrier for electrons between insulators was no better than predicting none. Where our DFT code holds a lanthanide's 4f shell in the core, it uses pslibrary's PAW files with an added f projector. That projector was set by agreement with VASP, so a repeat in VASP isn't wholly independent.", "caveats": ["The learned potential treated Pr as La. DFT has Pr with its 4f shell in the core, so the edges leave out any 4f levels.", "By our own rule, a cell is partly crystallised if its cations' strongest Bragg peak is over half a perfect crystal's. Glassy ones have 0.15 to 0.4 of it, and some lie between.", "The hybrid's gaps of these glasses can miss those of real films by about 2 eV either way. Silica's is 9.9 eV against a measured 8.9 (Afanas'ev and Stesmans, 2000), and MgO's barriers on GaN are 2.3 eV for holes and 0.1 for electrons, against a measured 1.2 and 2.8 (Supardan and colleagues, 2019)."], "quench_ps": 13.8, "partly_crystallised": false, "density_g_cm3": 7.497, "optical_permittivity_zz": 4.032, "gap_ev": {"r2scan": 3.858, "hse06": 4.84, "dielectric_dependent_pbe0": 5.569, "dielectric_dependent_pbe0_with_vibrations": 5.371}, "cations": {"Hf": {"anions_around": 6.0, "median_bond_angstrom": 2.082}, "Pr": {"anions_around": 7.0, "median_bond_angstrom": 2.479}}, "largest_force_left_ev_angstrom": 0.031, "structure_from_learned_potential": {"lattice_angstrom": [[11.52, 0.0, 0.0], [0.0, 11.52, 0.0], [0.0, 0.0, 11.52]], "sites_fractional": [["Hf", 0.0902, 0.8298, 0.2414], ["Hf", 0.3449, 0.927, 0.167], ["Hf", 0.6175, 0.339, 0.2934], ["Pr", 0.0976, 0.3456, 0.9326], ["Pr", 0.4267, 0.1486, 0.4181], ["O", 0.814, 0.0851, 0.8741], ["O", 0.4327, 0.8793, 0.0253], ["Hf", 0.5621, 0.8837, 0.3417], ["O", 0.6519, 0.2369, 0.145], ["O", 0.2781, 0.0372, 0.597], ["O", 0.1381, 0.8185, 0.6176], ["O", 0.2007, 0.51, 0.9238], ["O", 0.2443, 0.4109, 0.3805], ["Hf", 0.4357, 0.6242, 0.31], ["O", 0.3005, 0.0833, 0.0797], ["O", 0.3319, 0.6911, 0.9317], ["O", 0.7663, 0.8264, 0.9479], ["O", 0.3504, 0.608, 0.4569], ["Pr", 0.9175, 0.1677, 0.7171], ["O", 0.6084, 0.0453, 0.987], ["Pr", 0.6035, 0.3576, 0.606], ["O", 0.9886, 0.1838, 0.266], ["Hf", 0.7564, 0.1515, 0.0295], ["O", 0.7788, 0.4045, 0.232], ["Pr", 0.0992, 0.2507, 0.4507], ["O", 0.9623, 0.9426, 0.7347], ["Pr", 0.6135, 0.0675, 0.7715], ["Pr", 0.9168, 0.4792, 0.6101], ["O", 0.8378, 0.5996, 0.933], ["O", 0.1559, 0.5188, 0.5951], ["O", 0.8177, 0.0158, 0.1165], ["O", 0.2446, 0.1982, 0.3022], ["O", 0.3009, 0.2333, 0.8713], ["O", 0.135, 0.1309, 0.7725], ["O", 0.4603, 0.3628, 0.4704], ["Pr", 0.3212, 0.8209, 0.516], ["Pr", 0.9567, 0.8066, 0.5271], ["O", 0.0264, 0.0606, 0.5443], ["O", 0.4707, 0.0153, 0.2531], ["O", 0.3897, 0.0294, 0.8243], ["Pr", 0.9444, 0.9322, 0.9333], ["O", 0.1987, 0.9104, 0.8466], ["O", 0.08, 0.654, 0.189], ["O", 0.9472, 0.3623, 0.7974], ["Hf", 0.1336, 0.1341, 0.1809], ["Hf", 0.8162, 0.8716, 0.2142], ["Pr", 0.7693, 0.4149, 0.9092], ["O", 0.0028, 0.4076, 0.3463], ["Hf", 0.3008, 0.3654, 0.2161], ["O", 0.6988, 0.4202, 0.4459], ["O", 0.6289, 0.197, 0.3994], ["Hf", 0.3233, 0.4461, 0.5474], ["O", 0.1493, 0.3095, 0.133], ["O", 0.9478, 0.8912, 0.3303], ["O", 0.9196, 0.2773, 0.5462], ["O", 0.3019, 0.5587, 0.1967], ["O", 0.3505, 0.7568, 0.7018], ["Pr", 0.1378, 0.6646, 0.7582], ["Pr", 0.4168, 0.4961, 0.8891], ["Pr", 0.8062, 0.1176, 0.4356], ["O", 0.0673, 0.697, 0.9554], ["O", 0.6382, 0.8439, 0.1755], ["O", 0.6028, 0.5576, 0.8963], ["O", 0.9174, 0.6278, 0.4543], ["O", 0.8207, 0.6917, 0.1944], ["Hf", 0.937, 0.3524, 0.1957], ["Pr", 0.4754, 0.2052, 0.0453], ["Hf", 0.3794, 0.8418, 0.8464], ["O", 0.3797, 0.3791, 0.0553], ["O", 0.5509, 0.5044, 0.2649], ["O", 0.5587, 0.8438, 0.8349], ["O", 0.6384, 0.251, 0.8945], ["O", 0.2219, 0.8098, 0.1125], ["O", 0.946, 0.6702, 0.6924], ["O", 0.1856, 0.9785, 0.2518], ["O", 0.7443, 0.1129, 0.6236], ["O", 0.45, 0.2782, 0.2479], ["O", 0.4246, 0.4515, 0.6896], ["Hf", 0.9353, 0.648, 0.0662], ["Hf", 0.2298, 0.0699, 0.9167], ["Hf", 0.6115, 0.8794, 0.0077], ["Pr", 0.7426, 0.5867, 0.3479], ["O", 0.5759, 0.7111, 0.3847], ["O", 0.7431, 0.4864, 0.7076], ["O", 0.4893, 0.182, 0.6515], ["O", 0.4822, 0.9465, 0.4803], ["O", 0.256, 0.2835, 0.5896], ["O", 0.7299, 0.9303, 0.3683], ["Hf", 0.2092, 0.6443, 0.0525], ["Hf", 0.3269, 0.1726, 0.7024], ["O", 0.0817, 0.0911, 0.0123], ["Hf", 0.1209, 0.9839, 0.6692], ["O", 0.8842, 0.2693, 0.0381], ["Pr", 0.7188, 0.6824, 0.8008], ["Pr", 0.1178, 0.5692, 0.3766], ["O", 0.9801, 0.4768, 0.0798], ["O", 0.9643, 0.8352, 0.1115], ["O", 0.396, 0.798, 0.2846], ["O", 0.1391, 0.7705, 0.397]]}, "structure_after_r2scan": {"lattice_angstrom": [[11.335, 0.095, -0.023], [0.095, 11.702, -0.043], [-0.023, -0.043, 11.283]], "sites_fractional": [["Hf", 0.0936, 0.8318, 0.2434], ["Hf", 0.3484, 0.9291, 0.1712], ["Hf", 0.6183, 0.3403, 0.2934], ["Pr", 0.1064, 0.3543, 0.93], ["Pr", 0.432, 0.1471, 0.419], ["O", 0.8156, 0.0797, 0.8732], ["O", 0.4343, 0.881, 0.0246], ["Hf", 0.5655, 0.8789, 0.3531], ["O", 0.6524, 0.2428, 0.1385], ["O", 0.2718, 0.0362, 0.59], ["O", 0.1325, 0.8208, 0.6162], ["O", 0.1996, 0.5214, 0.9114], ["O", 0.2429, 0.4109, 0.3805], ["Hf", 0.4345, 0.625, 0.3115], ["O", 0.3043, 0.0844, 0.083], ["O", 0.344, 0.6912, 0.9377], ["O", 0.7731, 0.8228, 0.9515], ["O", 0.3488, 0.6062, 0.4601], ["Pr", 0.9166, 0.1743, 0.7195], ["O", 0.6085, 0.0459, 0.9867], ["Pr", 0.6137, 0.3405, 0.6055], ["O", 0.9847, 0.1871, 0.2741], ["Hf", 0.7599, 0.1505, 0.0291], ["O", 0.7767, 0.4104, 0.2217], ["Pr", 0.099, 0.2619, 0.4521], ["O", 0.9525, 0.939, 0.7217], ["Pr", 0.6143, 0.0642, 0.7677], ["Pr", 0.9065, 0.4765, 0.6007], ["O", 0.8457, 0.5942, 0.9293], ["O", 0.1503, 0.5172, 0.5948], ["O", 0.8168, 0.0189, 0.1237], ["O", 0.2458, 0.1973, 0.3077], ["O", 0.2947, 0.2277, 0.8731], ["O", 0.1269, 0.1256, 0.7743], ["O", 0.4637, 0.3605, 0.4651], ["Pr", 0.3184, 0.8194, 0.516], ["Pr", 0.9468, 0.806, 0.5278], ["O", 0.0176, 0.0705, 0.5415], ["O", 0.4732, 0.0115, 0.264], ["O", 0.3881, 0.0268, 0.8211], ["Pr", 0.9492, 0.9286, 0.9293], ["O", 0.1962, 0.9102, 0.8474], ["O", 0.0813, 0.6574, 0.1886], ["O", 0.9497, 0.3621, 0.7972], ["Hf", 0.1318, 0.1321, 0.1871], ["Hf", 0.8173, 0.8734, 0.2166], ["Pr", 0.7675, 0.4155, 0.9125], ["O", 0.9996, 0.4133, 0.3485], ["Hf", 0.2996, 0.3651, 0.2145], ["O", 0.7066, 0.4214, 0.4475], ["O", 0.6366, 0.2, 0.3974], ["Hf", 0.3287, 0.4429, 0.5481], ["O", 0.1441, 0.3044, 0.1334], ["O", 0.9514, 0.9006, 0.3341], ["O", 0.9143, 0.2812, 0.5451], ["O", 0.3003, 0.5585, 0.1978], ["O", 0.3435, 0.7483, 0.7038], ["Pr", 0.1297, 0.6635, 0.7526], ["Pr", 0.4207, 0.5021, 0.8877], ["Pr", 0.8211, 0.1135, 0.4329], ["O", 0.0675, 0.7062, 0.952], ["O", 0.6375, 0.8499, 0.1788], ["O", 0.6083, 0.5577, 0.9064], ["O", 0.9136, 0.6273, 0.45], ["O", 0.8197, 0.6962, 0.193], ["Hf", 0.9395, 0.356, 0.1928], ["Pr", 0.4738, 0.2077, 0.0373], ["Hf", 0.3794, 0.8391, 0.8457], ["O", 0.3708, 0.3811, 0.0475], ["O", 0.5483, 0.5039, 0.2643], ["O", 0.5627, 0.8443, 0.8286], ["O", 0.636, 0.2483, 0.8854], ["O", 0.227, 0.8104, 0.1145], ["O", 0.9267, 0.674, 0.6931], ["O", 0.188, 0.9789, 0.2568], ["O", 0.7404, 0.1292, 0.6234], ["O", 0.4495, 0.2768, 0.2423], ["O", 0.4317, 0.4438, 0.692], ["Hf", 0.9358, 0.6519, 0.0645], ["Hf", 0.2273, 0.0666, 0.9194], ["Hf", 0.6145, 0.8824, 0.0062], ["Pr", 0.7414, 0.5837, 0.3399], ["O", 0.5798, 0.7069, 0.3899], ["O", 0.7365, 0.4778, 0.7099], ["O", 0.4857, 0.176, 0.6447], ["O", 0.4843, 0.941, 0.4934], ["O", 0.2573, 0.2845, 0.5912], ["O", 0.7355, 0.9225, 0.3837], ["Hf", 0.212, 0.6489, 0.0508], ["Hf", 0.3235, 0.1663, 0.7007], ["O", 0.0786, 0.0772, 0.0197], ["Hf", 0.1133, 0.9849, 0.6634], ["O", 0.8866, 0.2692, 0.0357], ["Pr", 0.7247, 0.6787, 0.7992], ["Pr", 0.1182, 0.5719, 0.3786], ["O", 0.9858, 0.48, 0.0801], ["O", 0.9654, 0.8366, 0.1134], ["O", 0.3965, 0.798, 0.2916], ["O", 0.1413, 0.7689, 0.399]]}, "run_times": ["r²SCAN and HSE06 on the channel's crystal in our DFT code (4 atoms): 11 s on 16 vCPUs (Intel Xeon).", "melt, quench and vibrations of the glass with PET-MAD, 6 runs (99 atoms): 1,685 to 2,152 s each on 4 vCPUs (AMD EPYC).", "r²SCAN relaxation of the glass in our DFT code, 6 runs (99 atoms): 180 to 931 s each on 16 vCPUs (AMD EPYC, Intel Xeon).", "levels of the glass in our DFT code, once with HSE06 and twice with dielectric-dependent PBE0, 6 runs (99 atoms): 366 to 1,686 s each on 16 vCPUs (AMD EPYC, Intel Xeon).", "melt and quench of the insulator on the channel with PET-MAD, 10 runs (276 atoms): 1,252 to 3,711 s each on 16 vCPUs (AMD EPYC).", "r²SCAN relaxation of the stack in our DFT code, 10 runs (366 atoms): 561 to 1,647 s each on 16 vCPUs (AMD EPYC, Intel Xeon)."]}